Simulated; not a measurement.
{"formula": "NaSmSe2", "space_group": "R-3m", "property": "point defect", "of": {"defect": "Zr on Sm's site"}, "method": {"name": "DD-RSH-CAM supercell at one k-point, with the atoms held where r²SCAN+rVV10 left them after a search in PBEsol, and corrected for its size", "program": "VASP 6.6.1, with our DFT code for the band gap and the permittivities, and pydefect 0.10.1 for the correction", "known_error": "Seventeen donors' levels were 0.19 eV from measured ones on average, but the six deeper than 0.1 eV were 0.4 off and the worst 1.7."}, "notes": ["Charges from +1 to −1 were calculated, in a supercell of 48 atoms whose images lie 11.1 Å apart. There, at one mean-value k-point, away from Γ, VASP relaxed ten defect structures with PBEsol, and then, with r²SCAN+rVV10, the best at each charge that the defect held. A relaxation stops, often at its first step in the second functional, once it is predicted to gain under 4 meV more in the first or 8 meV in the second, and that gain is counted. One that runs out of steps may have up to 50 meV left. The size correction (after Kumagai and Oba) uses a static permittivity of 9.2 to 16.2 by axis.", "Where Zr has a partly filled d or f shell, its levels are less sure, since its structures and spins come from semilocal functionals, and a hybrid too can misplace such a shell.", "Only the nearest neighbours are listed, so longer bonds may be left out.", "The remaining notes are on the crystal's structure and ground state.", "Sm is calculated as trivalent, with its 4f electrons held in the core, so their moment and levels are left out. Its PAW file is pslibrary's, regenerated with an added f projector that was set by agreement with VASP.", "Sm's empty 4f level may really lie below the conduction band, and narrow the gap.", "The gap in r²SCAN+rVV10 is usually too narrow, unless a real 4f level lies inside it."], "values": {"host_band_gap_eV": 3.01, "stable_charges": [1, 0], "further_charges_may_be_stable": true, "transition_levels": [{"charges": "+1/0", "above_valence_band_eV": 2.44, "below_conduction_band_eV": 0.57}]}, "structure": {"cell": {"a": 4.191, "c": 20.617}, "sites": [["Na", "3a", 0, 0, 0], ["Sm", "3b", 0, 0, 0.5], ["Se", "6c", 0, 0, 0.2458]], "relaxed_in": "r²SCAN+rVV10", "starting_structure": "a calculated one from the Materials Project"}, "ground_state": {"method": "r²SCAN+rVV10", "program": "our DFT code", "energy_above_hull_meV_per_atom": 0, "magnetic_order_without_4f_moments": "none"}, "notes_on_the_results": {"notes": ["VASP then ran DD-RSH-CAM on four of the defect's structures and on the perfect cell, with the atoms held. Those are the states that were stable in r²SCAN or might become so, with any other spin that lay lowest in PBEsol but that neither of the two could hold, and the hybrid hasn't tested any other charge. The valence-band top is the perfect cell's highest level, moved by r²SCAN's step from its k-point to the true top, and the gap of 3.0 eV is DD-RSH-CAM's by our DFT code. The 4f electrons of Sm are held in the core, so any band edge, level or trapping that they would bring is left out. DD-RSH-CAM's share of exact exchange falls from 100% at short range to 18% at long range, which is the inverse of the crystal's electronic permittivity, and is half way between at 0.4 Å.", "As the Fermi level rises through the gap, the defect's charge goes from +1 to 0. (+1/0) lies 2.44 eV above the valence-band top and 0.57 eV below the conduction-band bottom. No negative state was found to be stable in the gap (but no starting structure put a second electron into the first one's distortion).", "Counting from the valence-band top, the study from r²SCAN+rVV10's energies, in HSE06's gap of 2.5 eV, has (+1/0) at 2.04 eV. That puts (+1/0) 0.50 eV below HSE06's conduction-band bottom. That study's energy at a charge of 0 isn't plain r²SCAN's, whose self-interaction tends to spread a carrier. The trapped electron's energy is taken from its orbital, as calculated in the same structure without that carrier.", "At a charge of +1, it has 6 Se at 2.74 Å, where Sm had 6 Se at 2.92 Å. At a charge of 0, with one unpaired electron and 83% of the atoms' spin on one Zr, it has 6 Se at 2.78 to 2.81 Å, where Sm had 6 Se at 2.92 Å.", "With self-interaction taken out, the study in r²SCAN traps an electron 0.50 eV from the conduction-band bottom, at a charge of 0. Methods can differ by half an eV or more on such a carrier, even on one structure.", "The remaining notes are on the crystal's structure and ground state.", "An estimate puts this formula's other structure higher. It rests on a stored DFT result in VASP's r²SCAN+rVV10, shifted by a fit to the scale of our DFT code's r²SCAN+rVV10. Only the shift depends on a structure that a learned potential relaxed."]}, "run_times": {"this_property": ["Our DFT code, r²SCAN DFPT permittivity and Born charges with their ground state (4 atoms, 196 k-points, 256-point k-mesh for the field's response in a reduced basis, 1,944-point k-mesh for the sum of the electric susceptibility): 3.4 min on 4 vCPUs (AMD EPYC).", "Our DFT code, RPA@r²SCAN dielectric matrix at one q-point with its ground state (4 atoms, 4 k-points, 938 empty bands, 150 eV screening cutoff): 13 s on 16 vCPUs (Intel Xeon).", "Our DFT code, DD-RSH-CAM single point (4 atoms, 108 k-points): 17 s on 16 vCPUs (AMD EPYC).", "Our DFT code, r²SCAN single point, 2 runs (4 atoms): 6 s (108 k-points) and 8 s (392 k-points) on 4 vCPUs (AMD EPYC).", "Our DFT code, r²SCAN single point with band energies, 3 runs (4 atoms): from 5 s (196 k-points, bands at 4 k-points) to 9 s (108 k-points, bands at 68 k-points) on 4 vCPUs (AMD EPYC), summing to 20 s.", "Our DFT code, HSE06 single point with band energies (4 atoms, 108 k-points, bands at 1 k-point): 18 s on 16 vCPUs (AMD EPYC).", "Our DFT code, r²SCAN DFPT Γ-point phonons, permittivity and Born charges with their ground state (4 atoms, 196 k-points, 256-point k-mesh for the field's response in a reduced basis, 1,944-point k-mesh for the sum of the electric susceptibility): 4.8 min on 4 vCPUs (AMD EPYC).", "pydefect, finite-size charge corrections, 17 runs: 2 to 4 s each on 4 vCPUs (AMD EPYC), summing to 39 s.", "Its runs, timed or not, include those on the perfect crystal, and the semilocal search for the defect's structures."]}}